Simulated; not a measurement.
{"formula": "Ba2Mn(PO4)2", "space_group": "P2_1/c", "property": "relaxed structure and formation energy", "method": {"name": "r²SCAN+U (U = 1.7 eV on Mn)", "program": "dft", "known_error": "On oxides and halides with a U in our tests, it missed measured formation enthalpies by 0.03 eV per atom and volumes by 1% on average. Its competing phases and elements may have used one too. Put on one zero, their energies agreed within 0.13 meV per atom in nine of ten, but about one magnetic run in fifty ended in another state."}, "notes": ["A learned potential took the relaxation's first steps, and DFT finished it. No distortion of lower symmetry was looked for, except any that an order of spins or orbitals brings, so the crystal may be unstable against one.", "The hull is built from a list of measured and predicted phases of these elements, in the same method. Most of those were relaxed by a learned potential and then loosely by DFT, which in a few left the potential's cell as it was.", "The energies of the metals with a U, and of O₂, F₂ and Cl₂, each have a shift that is fitted to measured formation enthalpies.", "A label such as Ba1 counts that element's sites, in the structure's order.", "The formation energy is relative to bcc Ba, Mn's fitted energy, black P (measured enthalpies usually start from red P or else from white P, which lies higher) and O₂'s fitted energy.", "Our list of phases has no other structure of this formula, so none was compared.", "Its gap is called direct or indirect in the zone of the magnetic cell, which is twice as large as the crystal's primitive cell and folds its bands.", "In our tests on oxides of divalent Mn or Ni, the gap in r²SCAN with a U was mostly too narrow, by up to 1.8 eV.", "r²SCAN+U can choose the wrong magnetic order, or give one to a crystal that really has none."], "structure": {"cell": {"a": 5.32, "b": 9.019, "c": 17.102, "beta": 107.84}, "sites": [["Ba", "4e", 0.0336, 0.1571, 0.2705], ["Ba", "4e", 0.1841, 0.7027, 0.9793], ["Mn", "4e", 0.4036, 0.017, 0.1364], ["P", "4e", 0.1828, 0.0951, 0.9219], ["P", "4e", 0.426, 0.1051, 0.6627], ["O", "4e", 0.1011, 0.6505, 0.6228], ["O", "4e", 0.216, 0.5604, 0.3878], ["O", "4e", 0.2281, 0.0964, 0.0142], ["O", "4e", 0.2611, 0.0339, 0.5811], ["O", "4e", 0.2797, 0.6145, 0.833], ["O", "4e", 0.313, 0.2384, 0.1692], ["O", "4e", 0.3819, 0.197, 0.8987], ["O", "4e", 0.4009, 0.0102, 0.7356]], "relaxed_in": "r²SCAN+U (U = 1.7 eV on Mn)", "before_relaxation": {"source": "a measured one from the Crystallography Open Database", "space_group": "P2_1/c", "cell": {"a": 5.311, "b": 8.968, "c": 17.079, "beta": 107.86}, "sites": [["Ba", "4e", 0.0325, 0.1574, 0.2707], ["Ba", "4e", 0.1884, 0.7023, 0.9796], ["Mn", "4e", 0.4028, 0.0173, 0.1366], ["P", "4e", 0.1824, 0.0953, 0.922], ["P", "4e", 0.4237, 0.1043, 0.6625], ["O", "4e", 0.1028, 0.6511, 0.6224], ["O", "4e", 0.2131, 0.5603, 0.3876], ["O", "4e", 0.2304, 0.0941, 0.0146], ["O", "4e", 0.2575, 0.0326, 0.5823], ["O", "4e", 0.2802, 0.6136, 0.8333], ["O", "4e", 0.3121, 0.2374, 0.1685], ["O", "4e", 0.3799, 0.1973, 0.8987], ["O", "4e", 0.4005, 0.0109, 0.735]]}}, "values": {"formation_energy_eV_per_atom": -2.976, "energy_above_hull_meV_per_atom": 0, "band_gap_eV": 4.31, "gap_is_direct": true, "least_direct_gap_eV": 4.31, "density_g_per_cm3": 4.42, "volume_Å3_per_atom": 15.02, "magnetic_order": "antiferromagnetic", "kind_of_order_is_decided_in_this_method": true, "net_moment_μB_per_formula_unit": 0.0, "dimensions_of_bonding": 3, "is_polar": false, "nearest_neighbours_Å": {"P–O": 1.52, "Mn–O": 2.13, "Ba–O": 2.68}, "neighbours": {"Ba1": "7 O at 2.71 to 2.89 Å [1 more O at 3.40 Å]", "Ba2": "8 O at 2.68 to 3.10 Å [2 more O at 3.59 to 3.60 Å]", "Mn": "6 O at 2.13 to 2.41 Å", "P1 and P2": "4 O at 1.52 to 1.55 Å", "O1, O2 and O7": "1 P at 1.54 to 1.55 Å, 1 Mn at 2.17 to 2.41 Å (P–O–Mn 90 to 114°) and 2 Ba at 2.68 to 2.94 Å", "O3 and O8": "1 P at 1.52 to 1.55 Å, 1 Mn at 2.13 Å (P–O–Mn 139 to 154°) and 1 Ba at 2.74 to 2.87 Å", "O4": "1 P at 1.54 Å and 2 Ba at 2.70 and 2.74 Å", "O5": "1 P at 1.55 Å and 3 Ba (1 at 2.82, 1 at 2.83 and 1 at 2.89 Å)", "O6": "1 P at 1.55 Å, 1 Mn at 2.17 Å (P–O–Mn 134°) and 2 Ba at 2.71 and 3.10 Å"}, "shortest_distances_of_other_pairs_Å": {"Ba–P": 3.33, "Ba–Mn": 3.66}, "lowest_mixture_of_other_formulas": [{"formula": "Ba3(PO4)2", "space_group": "R-3m", "share_of_atoms": 0.5, "formation_energy_eV_per_atom": -3.242, "structure_is_from": "the Materials Project"}, {"formula": "BaMn2(PO4)2", "space_group": "R-3", "share_of_atoms": 0.5, "formation_energy_eV_per_atom": -2.709, "structure_is_from": "our own calculations"}], "energy_above_that_mixture_meV_per_atom": 0}, "measured": ["Measured at an unlisted temperature: a = 5.311 Å, b = 8.968 Å, c = 17.079 Å and β = 107.86° (Faza et al., Zeitschrift für anorganische und allgemeine Chemie 627, 687, 2001; COD 1536845). The relaxed volume is 0.9% larger. In the measured cell, the relaxed fractional coordinates put every atom within 0.04 Å of its measured place.", "Measured: volume 14.89 Å³/atom (diffraction)."], "notes_on_the_results": {"notes": ["Through its 7 O, Ba1 shares a face with 1 Ba, edges with 1 Mn and 1 P, and corners with 5 Ba, 3 Mn and 5 P. Through its 8 O, Ba2 shares a face with 1 Ba, edges with 1 Ba, 2 Mn and 2 P, and corners with 3 Ba, 1 Mn and 4 P. Through its 6 O, Mn shares edges with 3 Ba and 1 P, and corners with 4 Ba and 4 P. Through its 4 O, P1 shares edges with 2 Ba and 1 Mn, and corners with 3 Ba and 2 Mn. Through its 4 O, P2 shares an edge with 1 Ba, and corners with 6 Ba and 2 Mn.", "The relaxed crystal is itself among the listed phases, one from the Materials Project, and the Materials Project or the COD lists a sample in its space group.", "Occupations of the d shells' natural orbitals, out of 1 for each spin, with U = 1.7 eV on Mn: Mn, majority 1.00 × 2, 0.99 × 3 and minority 0.09, 0.07, 0.03 × 3."]}, "run_times": {"relaxation_and_ground_state": ["The learned potential PET-OMat, first guess at the structure, which DFT may not use (52 atoms): 17 s on 4 vCPUs (AMD EPYC).", "r²SCAN+U single point, 19 runs (spin-polarised): from 12 s (52 atoms, 12 k-points, light settings) to 1.9 min (52 atoms, 48 k-points) on 16 vCPUs (AMD EPYC), summing to 10 min.", "r²SCAN+U relaxation (52 atoms, 12 k-points, spin-polarised, 5 steps): 34 s on 16 vCPUs (AMD EPYC).", "r²SCAN+U single point with band energies, 2 runs (104 atoms, 24 k-points, spin-polarised): 2.1 min (bands at 20 k-points) and 3.3 min (bands at 41 k-points) on 16 vCPUs (AMD EPYC).", "Together these used 4.3 vCPU-hours."]}}